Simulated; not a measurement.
{"formula": "Ti2NbSi2", "space_group": "P4/mbm", "property": "electron–phonon coupling and superconductivity", "method": {"name": "Harmonic phonons and their coupling to the electrons by linear response in r²SCAN, without spin–orbit coupling, and then the isotropic Eliashberg equations, with an assumed μ* of 0.13, the conventional value (arXiv:cond-mat/9604124), which we take at the phonons' root mean square energy", "program": "dft", "known_error": "In our tests on 39 superconductors it gave 0.3 to 5.5 times the measured transition temperature, and typically 1.3 times, on 20 its λ was typically 1.5 times the value inferred from experiment, and a few metals that hardly superconduct, or don't, got transitions of up to 12 K."}, "notes": ["The mesh of phonons stands for a supercell 12 Å wide. The electrons' smearing of 0.4 eV, with which the phonons were calculated, can hide a weak charge-density wave. For the sums over the Fermi surface, the phonons and their coupling were interpolated onto a much denser mesh.", "A transition temperature of zero means that none was found down to 0.1 K."], "caution": "Some of these results are doubtful; see the notes after them.", "structure": {"cell": {"a": 6.7, "c": 3.419}, "sites": [["Ti", "4g", 0.1731, 0.6731, 0], ["Nb", "2b", 0, 0, 0.5], ["Si", "4h", 0.3744, 0.8744, 0.5]], "relaxed_in": "r²SCAN", "starting_structure": "a calculated one from the Alexandria database"}, "values": {"electron_phonon_coupling_lambda": 0.24, "lambda_by_the_element_that_moves": {"Ti": 0.1, "Nb": 0.06, "Si": 0.08}, "three_lowest_branches_share_of_lambda_percent": 14, "most_strongly_coupled_share_of_the_zone_that_gives_half_of_lambda_percent": 35, "superconducting_temperature_K": 0.0, "superconducting_temperature_at_other_mu_star_K": {"0.10": 0, "0.16": 0}, "superconducting_temperature_anisotropic_K": 0.0, "sommerfeld_coefficient_with_phonon_enhancement_mJ_per_K2_per_mol_of_formula_units": 6.7, "states_of_both_spins_at_fermi_level_per_eV_per_atom": 0.46, "plasma_energy_eV": 3.5, "root_mean_square_fermi_speed_1e6_m_per_s": 0.4, "coupling_weighted_logarithmic_mean_phonon_energy_meV": 28, "coupling_weighted_root_mean_square_phonon_energy_meV": 33, "lambda_times_mean_square_phonon_energy_meV2": 260, "phonon_energy_below_which_half_of_lambda_lies_meV": 28, "highest_phonon_energy_meV": 58}, "ground_state": {"method": "r²SCAN", "program": "dft", "energy_above_hull_meV_per_atom": 21, "magnetic_order": "none"}, "notes_on_the_results": {"notes": ["With an eighth of the points on the mesh for the Fermi surface, λ comes out 1% lower. The full mesh's density of states is within 3% of the converged one. The phonons' own mesh wasn't refined. At q = (0.5, 0, 0) and q = (0.5, 0, 0.5) in the reciprocal axes of the cell that is given, where a distortion would double the primitive cell, the phonons are merely interpolated, so an instability there could be missed."]}, "run_times": {"this_property": ["r²SCAN single point, 2 runs (10 atoms): 3 s (72 k-points) and 8 s (576 k-points) on 4 vCPUs (AMD EPYC 9R45).", "r²SCAN relaxation (10 atoms, 252 k-points, 2 steps): 13 s on 4 vCPUs (Intel Xeon 6975P-C).", "r²SCAN DFPT electron–phonon coupling with its ground state, Boltzmann resistivity and Eliashberg equations (10 atoms, 216 k-points, 8-point q-mesh, 4,096-point fine k- and q-mesh): 24 min on 60 vCPUs (Intel Xeon).", "Together these used 24 vCPU-hours."]}}